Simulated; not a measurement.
{"step": "Ta((CH3)3CN)(NH)* → Ta((CH3)3CNH)N*", "face": "ε-TaN(10-11)", "about": "Part of a network of reactions for the thermal atomic layer deposition of TaN on itself. The slab was cut from the crystal at rev-vdW-DF2's lattice (a = 5.210, c = 2.913 Å), and is 9.2 Å thick, with its lowest 58% of atoms held and N outermost. In rev-vdW-DF2 it had the lowest surface energy of 12 endings with the film's own formula, of 4 low-index faces that aren't polar, each in its smallest cell. In rev-vdW-DF2's tests of this slab with Cl, CO and an adatom, a finer k-mesh than the energies' moved an energy of adsorption by up to 0.02 eV (0.7%), a wider cell (where the site was the same) by 0.006 eV (0.3%), and more held layers by 0.03 eV (1.1%), where the percentages are of those energies' mean size. Vibrations are taken on a rigid slab, so by the reduced mass the stretch of a bond to one of its N, other than H's, can be a quarter or more too low. The film is taken to be this form of the crystal, though it may grow in another, or be amorphous.", "method": "Plane-wave PAW DFT in our DFT code. rev-vdW-DF2 made the structures and vibrations, from starts that learned potentials proposed, and r²SCAN+rVV10, optB88-vdW and RPBE are single points on those structures. optB88-vdW is close kin to rev-vdW-DF2, so their agreement shows little, and RPBE has no dispersion, so it binds large fragments too weakly. A star marks what is adsorbed. Each fragment is alone in its cell on a clean face, where a film that grows is crowded and rough. Energies are electronic, with no zero-point energy unless they say so. The slab is Ta48N48, with its lowest 56 atoms held, in a cell of 1.12 nm² by 27.5 Å, with a dipole correction. Its k-mesh is 2×2 shifted for structures and 3×3 shifted for energies, which are extrapolated from a Gaussian smearing of 0.2 eV. Each energy had a search for lower electronic states. rev-vdW-DF2's also tested for a magnet, and the other methods have spin only where it found one. Wavenumbers are with the slab held still, so by the reduced mass the stretch of a bond to one of its atoms is too low, by up to about half where that atom is much the lighter. Reactants and products are each at their lowest found, and apart, from runs that aren't among those timed here. Atoms count as bonded within 1.22 times the sum of their covalent radii plus 0.1 Å, and hollows of different stacking aren't told apart.", "search": "The learned potential PET-MAD began 18 scans and 40 guesses with the bonds half made, and refined the lowest, which it also tried at 24 other places. Another learned potential climbed from 32 copies of the lowest tops. DFT tried 3 of the lowest paths, and a lower one may exist. Moves between sites and conformers are taken to be faster than the step. One calculator jumped between all these structures, which is the likely cause of any warning on its trajectory's energy.", "known_errors": ["Against 15 barriers of small molecules on Ru, Rh, Ir and NiAl, derived from measurements (three are those of functionals that match molecular beams, one of them RPBE), the mean absolute error was 0.41 eV (46% of the mean size) in rev-vdW-DF2, 0.50 (55%) in r²SCAN+rVV10, 0.35 (39%) in optB88-vdW and 0.16 (18%) in RPBE. On average rev-vdW-DF2 put the 7 from the gas 0.56 eV (77%) too low, the 5 splittings on the surface 0.29 eV (31%) too low and the 3 recombinations 0.28 eV (22%) too high. In rev-vdW-DF2, 29 differences between them of over 0.2 eV (0.87 on average) were 58% off, and 86% had the right sign. So rev-vdW-DF2 missed our pass mark (0.2 eV and 25%, with differences under 50% off and 85% right in sign). RPBE met it. Trends between faces are barely tested. No measured case had a halogen, a precursor or a large ligand, or was on Mo or a silicide.", "In all 26 whole reactions that were checked against tabulated enthalpies (of metal halides, carbonyls and RuO₄), all four methods put the way from the gaseous precursor to the film too far uphill, by a mean 1.6 to 1.9 eV a molecule (47% to 57% of the mean size). Their spread doesn't show this error, and how it's shared among the steps is unknown.", "A random 162 steps were searched again on PET-MAD alone, about three times as hard and from another seed. In rev-vdW-DF2 its top was over 0.1 eV lower (about 14% of a typical barrier) in 24, and that much higher in 11. Only 10 of the lower ones were converged saddles that lead to the products, and those were at most 0.5 eV lower.", "As a test of the program alone, VASP made r²SCAN+rVV10 single points on the same structures for 1099 steps of smaller fragments without spin. Its barriers differed from our DFT code's by a mean 0.004 eV (0.6% of their mean size), and by at most 0.03."], "outcome": "The top is a saddle that was converged on DFT's forces, with a negative curvature along its mode. DFT relaxations from its two sides gave the structures before and after it. Those could stop at 0.05 eV/Å, so either may be a shelf and no true minimum.", "top_above_the_reactants_eV": {"rev-vdW-DF2": 1.91, "r²SCAN+rVV10": 2.07, "optB88-vdW": 2.07, "RPBE": 1.59, "range": "0.48 eV, 25% of their mean size (0.16 eV without RPBE)"}, "reaction_energy_eV": {"rev-vdW-DF2": 0.03, "r²SCAN+rVV10": 0.07, "optB88-vdW": 0.16, "RPBE": 0.2, "range": "0.17 eV, 148% of their mean size (0.13 eV without RPBE)", "signs": "too near zero to tell"}, "rates": {"about": "By transition-state theory, at kT/h over the highest in free energy of the top and the two sides, with no tunnelling, diffusion or count of equivalent paths. Where two fragments meet, a constant is per site, and is to be multiplied by both coverages. The adsorbate's atoms vibrate harmonically on a rigid slab, with imaginary modes and those under 50 cm⁻¹ raised to that, which understates the entropy of what is loosely bound.", "°C": [200, 300, 400], "forward": {"rev-vdW-DF2_zero_point_change_to_the_top_eV": -0.11, "rev-vdW-DF2_prefactor_over_the_top_at_300_°C_per_s": "1.8e+13", "log10_rate_constant_per_s": {"rev-vdW-DF2": [-6.0, -2.6, -0.2], "r²SCAN+rVV10": [-7.7, -4.0, -1.4], "optB88-vdW": [-7.7, -4.0, -1.4], "RPBE": [-2.6, 0.2, 2.2], "range": [5.1, 4.2, 3.6], "range_without_RPBE": [1.7, 1.4, 1.2]}}, "backward": {"rev-vdW-DF2_zero_point_change_to_the_top_eV": -0.13, "rev-vdW-DF2_prefactor_over_the_top_at_300_°C_per_s": "5.5e+13", "log10_rate_constant_per_s": {"rev-vdW-DF2": [-5.0, -1.7, 0.7], "r²SCAN+rVV10": [-6.2, -2.6, -0.1], "optB88-vdW": [-5.3, -1.9, 0.5], "RPBE": [0.3, 2.7, 4.4], "range": [6.5, 5.3, 4.5], "range_without_RPBE": [1.2, 0.9, 0.8]}}}, "in_rev-vdW-DF2": {"apart": {"Ta((CH3)3CN)(NH)*": "Ta to 1 N and 4 Ta; N to 1 Ta (×2)", "Ta((CH3)3CNH)N*": "Ta to 2 N and 4 Ta; N to 1 Ta; N to 2 Ta"}, "along_the_path": {"before": {"eV_against_the_top_on_the_structures_mesh": -1.12, "parting_N16–H17_Å": 1.04, "forming_N15–H17_Å": 3.34, "bonded": "Ta to 2 N and 4 Ta; N to 2 Ta"}, "top": {"eV_against_the_top_on_the_structures_mesh": 0.0, "parting_N16–H17_Å": 1.34, "forming_N15–H17_Å": 1.45, "bonded": "Ta to 2 N and 4 Ta; N to 2 Ta"}, "after": {"eV_against_the_top_on_the_structures_mesh": -1.53, "parting_N16–H17_Å": 3.22, "forming_N15–H17_Å": 1.03, "bonded": "Ta to 2 N and 4 Ta; N to 2 Ta"}}, "at_the_top": {"bonds_to_the_slab_Å": {"Ta1–N(s)": [2.06, 2.19], "Ta1–Ta(s)": [2.79, 3.1, 3.26, 3.37], "N16–Ta(s)": [2.07, 2.15]}, "own_bonds_Å": {"C2–C6": 1.54, "C6–C7": 1.54, "C6–C11": 1.54, "Ta1–N15": 1.87, "C6–N15": 1.45, "Ta1–N16": 2.1, "Ta1–H17": 1.92, "N16–H17": 1.34}, "bader_charge_e": -0.14, "bader_charges_e": {"Ta1": 1.75, "C2": 0.03, "C6": 0.4, "C7": 0.03, "C11": 0.03, "N15": -1.24, "N16": -1.46}, "work_function_eV": {"clean": 4.28, "with_it": 4.12}, "d_band_centre_of_the_bonded_atoms_when_clean_eV": 0.92, "largest_move_of_a_slab_atom_Å": 0.14, "wavenumbers_cm-1": "1550i 19 33 47 96 110 149 169 180 224 263 269 277 279 345 351 485 491 527 543 655 788 809 894 898 931 1012 1015 1103 1196 1199 1218 1340 1342 1372 1421 1428 1432 1445 1446 1461 1765 2932 2935 2944 2998 3004 3011 3013 3019 3021", "structure_Å": "Ta1 0.00 0.00 1.09; C2 0.02 0.23 5.16; H3 1.03 0.61 4.93; H4 -0.24 0.53 6.18; H5 0.05 -0.87 5.11; C6 -1.00 0.78 4.15; C7 -2.40 0.23 4.47; H8 -3.14 0.62 3.75; H9 -2.72 0.53 5.48; H10 -2.40 -0.86 4.41; C11 -1.00 2.32 4.20; H12 -1.28 2.67 5.21; H13 -1.73 2.73 3.48; H14 -0.01 2.71 3.95; N15 -0.60 0.34 2.83; N16 -1.67 1.15 0.55; H17 -1.49 0.94 1.86; Ta(s) -1.47 0.06 -1.29; Ta(s) 0.51 2.68 -0.88; Ta(s) 0.55 -2.55 -0.87; N(s) 0.57 0.63 -0.92; Ta(s) 2.67 0.04 -0.47; N(s) -0.97 -1.54 0.14; Ta(s) -2.60 2.68 -0.49"}}, "run_times": ["a search for a fragment's poses with the learned potential PET-MAD (113 atoms): 1,247 s on 16 vCPUs (AMD EPYC).", "a search for a step's saddles with the learned potential PET-MAD (113 atoms): 1,903 s on 16 vCPUs (Intel Xeon).", "rev-vdW-DF2 search for a saddle and its ends in our DFT code, with the learned potential PET-MAD choosing the steps, 2 runs (113 atoms): 1,321 to 2,873 s each on 16 vCPUs (AMD EPYC, Intel Xeon).", "rev-vdW-DF2 relaxation of a slab in our DFT code (96 atoms): 72 s on 16 vCPUs (AMD EPYC).", "rev-vdW-DF2 single point on a slab in our DFT code, with a search for lower electronic states, 3 runs (96 to 113 atoms): 88 to 954 s each on 16 vCPUs (AMD EPYC, Intel Xeon).", "r²SCAN+rVV10 single point on a slab in our DFT code, with a search for lower electronic states, 2 runs (96 to 113 atoms): 280 to 1,066 s each on 16 vCPUs (AMD EPYC, Intel Xeon).", "optB88-vdW single point on a slab in our DFT code, with a search for lower electronic states, 2 runs (96 to 113 atoms): 127 to 178 s each on 16 vCPUs (AMD EPYC, Intel Xeon).", "RPBE single point on a slab in our DFT code, with a search for lower electronic states, 2 runs (96 to 113 atoms): 103 to 309 s each on 16 vCPUs (Intel Xeon).", "searches for saddles and their ends with a learned potential, and not DFT (113 atoms): 24 s on one shared H100.", "rev-vdW-DF2 force constants of an adsorbate by finite differences in our DFT code, 3 runs (113 atoms): 908 to 1,260 s each on 16 vCPUs (AMD EPYC)."]}